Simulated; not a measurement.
{"formula": "Sc3CoAu2", "space_group": "P4/mmm", "property": "relaxed structure and formation energy", "method": {"name": "r²SCAN", "program": "our DFT code", "known_error": "On magnetic metals in our tests, it missed measured formation enthalpies by 0.08 eV per atom and volumes by 2% on average. Its competing phases and elements may have used any of our builds. Put on one zero, their energies agreed within 0.13 meV per atom in nine of ten, but about one magnetic run in fifty ended in another state."}, "notes": ["A learned potential took the relaxation's first steps, and DFT finished it. No distortion of lower symmetry was looked for, except any that an order of spins or orbitals brings, so the crystal may be unstable against one.", "The values with spin–orbit coupling rest on a further run, with no atom moved and the spins started along c. All the others leave it out. In our tests on six compounds, our DFT code and VASP differed by 0.01 eV per atom on average in the coupling's effect on the formation energy.", "The hull is built from a list of measured and predicted phases of these elements, in the same method. Most of those were relaxed by a learned potential and then loosely by DFT, which in a few left the potential's cell as it was.", "In our tests the cohesive energies of 22 transition metals missed by 0.4 eV per atom on average, and a compound carries its elements' errors in proportion.", "The states at the Fermi level are averaged over about 0.1 eV.", "A label such as Sc1 counts that element's sites, in the structure's order.", "The formation energy is relative to hcp Sc (ferromagnetic in r²SCAN, unlike the real metal; the moments lower that metal by about 40 meV per Sc atom), ferromagnetic fcc Co (lower in r²SCAN than its usual form) and fcc Au.", "Our list of phases has no other structure of this formula, so none was compared.", "r²SCAN puts the magnetic metals Cr, Fe and Co too low in energy beside many of their compounds, so one that has been made can seem unstable, most of all where that element is among its competing phases. In our tests, the formation energies of CoSb, Co₂P, Zr₂Co, HfCo₂, FeGe, FeSi and Cr₃Si lay about 0.1 to 0.2 eV per atom above measured ones, but those of Pt's alloys with Cr or Fe (CrPt₃, FePt, FePt₃ and Fe₃Pt) lay about as far below.", "r²SCAN can give a metal moments that are too large, or that the real one lacks, and can choose the wrong order."], "structure": {"cell": {"a": 3.289, "c": 10.084}, "sites": [["Sc", "1a", 0, 0, 0], ["Sc", "2g", 0, 0, 0.3497], ["Co", "1d", 0.5, 0.5, 0.5], ["Au", "2h", 0.5, 0.5, 0.1758]], "relaxed_in": "r²SCAN", "before_relaxation": {"source": "a calculated one from the Alexandria database", "space_group": "P4/mmm", "cell": {"a": 3.296, "c": 10.114}, "sites": [["Sc", "1a", 0, 0, 0], ["Sc", "2g", 0, 0, 0.3508], ["Co", "1d", 0.5, 0.5, 0.5], ["Au", "2h", 0.5, 0.5, 0.176]]}}, "values": {"formation_energy_eV_per_atom": -0.679, "energy_above_hull_meV_per_atom": 10, "cohesive_energy_eV_per_atom": 4.62, "band_gap_eV": 0.0, "states_at_fermi_level_per_eV_per_atom": 0.56, "unenhanced_sommerfeld_coefficient_mJ_per_K2_per_mol_of_atoms": 1.33, "density_g_per_cm3": 8.95, "volume_Å3_per_atom": 18.18, "magnetic_order": "antiferromagnetic", "kind_of_order_is_decided_in_this_method": true, "net_moment_μB_per_formula_unit": 0.0, "formation_energy_with_spin_orbit_eV_per_atom": -0.703, "band_gap_with_spin_orbit_eV": 0.0, "states_at_fermi_level_with_spin_orbit_per_eV_per_atom": 0.53, "dimensions_of_bonding": 3, "is_polar": false, "nearest_neighbours_Å": {"Sc–Co": 2.78, "Sc–Au": 2.91}, "neighbours": {"Sc1": "8 Au at 2.92 Å and 6 Sc (4 at 3.29 and 2 at 3.53 Å)", "Sc2": "4 Co at 2.78 Å, 4 Au at 2.91 Å and 6 Sc (1 at 3.03, 4 at 3.29 and 1 at 3.53 Å)", "Co": "8 Sc at 2.78 Å and 2 Au at 3.27 Å", "Au": "8 Sc (4 at 2.91 and 4 at 2.92 Å), 1 Co at 3.27 Å and 4 Au at 3.29 Å"}, "shortest_distances_of_other_pairs_Å": {"Co–Co": 3.29}, "lowest_mixture_of_other_formulas": [{"formula": "Sc2CoAu", "space_group": "P4/mmm", "share_of_atoms": 0.667, "formation_energy_eV_per_atom": -0.604, "structure_is_from": "Alexandria"}, {"formula": "ScAu", "space_group": "Cmcm", "share_of_atoms": 0.333, "formation_energy_eV_per_atom": -0.86, "structure_is_by_analogy": true}], "energy_above_that_mixture_meV_per_atom": 10}, "notes_on_the_results": {"notes": ["The ScAu in the mixture lies 5 meV per atom below a measured form, which is in space group Pm-3m (COD 1510291).", "The relaxed crystal is itself among the listed phases, one from Alexandria."]}, "run_times": {"relaxation_and_ground_state": ["The learned potential PET-OMat, first guess at the structure, which DFT may not use (6 atoms): 13 s on 4 vCPUs (AMD EPYC).", "Our DFT code, r²SCAN single point, 11 runs: from 6 s (6 atoms, 288 k-points, light settings) to 27 s (12 atoms, 144 k-points, spin-polarised, light settings) on 4 vCPUs (AMD EPYC), summing to 3.2 min.", "Our DFT code, r²SCAN single point, 3 runs (spin-polarised): from 17 s (24 atoms, 121 k-points, light settings) to 45 s (12 atoms, 484 k-points) on 16 vCPUs, summing to 84 s.", "Our DFT code, r²SCAN relaxation, 3 runs (spin-polarised): from 11 s (6 atoms, 384 k-points, 5 steps) to 35 s (12 atoms, 484 k-points, 4 steps) on 16 vCPUs (AMD EPYC), summing to 77 s.", "Our DFT code, r²SCAN single point with band energies (12 atoms, 484 k-points, bands at 126 k-points, spin-polarised): 32 s on 16 vCPUs (AMD EPYC).", "Our DFT code, r²SCAN single point with density of states (12 atoms, 98 k-points, 784-point k-mesh for the density of states, spin-polarised): 18 s on 16 vCPUs (AMD EPYC).", "Our DFT code, r²SCAN+SOC single point with density of states (12 atoms, 98 k-points, 784-point k-mesh for the density of states): 53 s on 16 vCPUs (AMD EPYC).", "Together these used 84 vCPU-minutes."]}}